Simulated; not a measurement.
{"formula": "TiVRhIn", "space_group": "F-43m", "property": "orbital make-up of the electronic states", "method": {"name": "r²SCAN, with Löwdin's projections of the states", "program": "our DFT code", "known_error": "In our tests on 61 crystals, our DFT code and VASP agreed within 0.05 eV on a centre and 1 point on a share nine times in ten, but another choice of orbitals often changes a share by 10 to 60% of itself, and typically moves a centre by 0.1 eV, or by 0.3 for an early metal's d and 0.7 for a metal's p."}, "notes": ["Our DFT code projects the states on free atoms' orbitals, made orthogonal by Löwdin's method, and our own script averages over energy, so counts and shares are approximate.", "A shell's centre is the mean energy of the middle 80% of its filled states, over all its element's atoms, and its marks are the means around their 10% and 90% points. Its count includes its share of the bonds, so a formally empty shell has one too.", "Energies are from the valence-band top, and states are counted down to −12 eV, or −17 for Ti 3d, V 3d, In 5s and In 5p. A shell may have gaps between its marks, so its centre is a mean and needn't be a level. Weight in a distant band can pull a mark far out, and the centre too.", "The shares of the highest filled and the lowest empty state are means over any states that are degenerate with them. Those within 0.3 eV can differ, since a flatter band nearby can outweigh that state.", "The rest of the states lies in shells that aren't named, such as most elements' outer s, or in no orbital, as between the atoms. Most metals' empty p shells aren't projected on, so their neighbours' counts and shares take in part of that weight.", "These states are calculated without spin–orbit coupling, which would split In 5p.", "The remaining notes are on the crystal's structure and ground state.", "r²SCAN can choose the wrong magnetic order, or give one to a crystal that really has none."], "caution": "The crystal's structure or ground state is in some doubt; see the notes after the results.", "structure": {"cell": {"a": 6.352}, "sites": [["Ti", "4a", 0, 0, 0], ["V", "4c", 0.25, 0.25, 0.25], ["Rh", "4d", 0.75, 0.75, 0.75], ["In", "4b", 0.5, 0.5, 0.5]], "relaxed_in": "r²SCAN", "starting_structure": "a calculated one from the Alexandria database"}, "values": {"filled_shells": {"Ti 3d": {"electrons_per_atom": 2.8, "centre_eV": -2.37, "lower_mark_eV": -4.6, "upper_mark_eV": -1.1}, "V 3d": {"electrons_per_atom": 3.9, "centre_eV": -2.02, "lower_mark_eV": -4.1, "upper_mark_eV": -1.1}, "Rh 4d": {"electrons_per_atom": 8.3, "centre_eV": -3.24, "lower_mark_eV": -4.5, "upper_mark_eV": -1.9}, "In 5s": {"electrons_per_atom": 1.2, "centre_eV": -7.09, "lower_mark_eV": -8.4, "upper_mark_eV": -3.2}, "In 5p": {"electrons_per_atom": 2.6, "centre_eV": -3.39, "lower_mark_eV": -5.4, "upper_mark_eV": -1.3}}, "shares_within_0.3_eV_of_the_valence_band_top_percent": {"Ti 3d": 37, "V 3d": 36, "Rh 4d": 18, "In 5p": 3, "the rest": 6}, "shares_within_0.3_eV_of_the_conduction_band_bottom_percent": {"Ti 3d": 49, "V 3d": 22, "Rh 4d": 18, "In 5p": 4, "In 5s": 1, "the rest": 6}, "shares_of_the_highest_filled_state_percent": {"Ti 3d": 47, "V 3d": 29, "Rh 4d": 16, "In 5p": 1, "the rest": 8}, "shares_of_the_lowest_empty_state_percent": {"Rh 4d": 48, "Ti 3d": 37, "In 5p": 5, "the rest": 9}, "other_spins_edge_below_the_valence_band_top_eV": 0.6, "other_spins_edge_above_the_conduction_band_bottom_eV": 0.13, "top_and_bottom_have_opposite_spins": false}, "ground_state": {"method": "r²SCAN", "program": "our DFT code", "energy_above_hull_meV_per_atom": 0, "magnetic_order": "ferromagnetic"}, "notes_on_the_results": {"notes": ["The remaining notes are on the crystal's structure and ground state.", "Calculated moments can open a gap as narrow as this crystal's in one that is really a metal, as r²SCAN's do in TaSe₂, though a real gap may also be wider."]}, "run_times": {"this_property": ["Our DFT code, r²SCAN single point with density of states (4 atoms, 10×10×10 k-mesh, 15×15×15 k-mesh for the density of states, spin-polarised): 45 s on 4 vCPUs (Intel Xeon)."]}}